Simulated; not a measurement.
{"formula": "Ba2Sr2Bi2S", "space_group": "I4/mmm", "property": "band gap under pressure", "method": {"name": "r²SCAN+rVV10, from cells of slightly less and more volume with the shape and atoms relaxed, at 0 K", "program": "dft", "known_error": "In our tests of r²SCAN on nine mostly stiff crystals without moments, the gap's dE/d ln V was on average 1.0 eV from the measured one and its dE/dP 7 meV per GPa, though a soft crystal's error per GPa can be many times that."}, "notes": ["The remaining notes are on the crystal's structure and ground state.", "The ground state's two gaps alone don't show whether spin–orbit coupling has inverted the bands.", "Without spin–orbit coupling, the gap in r²SCAN+rVV10 of a compound of Pb, Bi or Po can be far wider than the real one, as it is in PbTe and Bi₂Te₃.", "With spin–orbit coupling a gap in r²SCAN+rVV10 is usually too narrow, unless the bands are inverted, so it needn't be nearer the real one than the gap without."], "caution": "Some of these results are doubtful; see the notes after them.", "structure": {"cell": {"a": 5.515, "c": 18.292}, "sites": [["Ba", "4e", 0, 0, 0.1749], ["Sr", "4c", 0, 0.5, 0], ["Bi", "4e", 0, 0, 0.3694], ["S", "2a", 0, 0, 0]], "relaxed_in": "r²SCAN+rVV10", "starting_structure": "a calculated one from the Alexandria database"}, "values": {"gap_slope_with_pressure_meV_per_GPa": -39.1, "gap_slope_with_log_volume_eV": 1.31, "least_direct_gap_slope_with_log_volume_eV": 1.29, "hydrostatic_bulk_modulus_GPa": 33.6}, "ground_state": {"method": "r²SCAN+rVV10", "program": "dft", "energy_above_hull_meV_per_atom": 17, "band_gap_eV": 0.85, "band_gap_with_spin_orbit_eV": 0.44, "magnetic_order": "none"}, "notes_on_the_results": {"notes": ["With 2% less and more volume (steps of 0.02 in ln V), and the shape and atoms relaxed, the pressure changes by +0.70 and −0.64 GPa, which is a bulk modulus of 33.6 GPa. Each 1% of volume changes a by 0.33% and c by 0.35%.", "The r²SCAN+rVV10 gap changes by −28 meV when squeezed and by +25 meV when stretched, so dE/d ln V is 1.31 eV and dE/dP is −39.1 meV per GPa.", "The least direct gap changes by −27 meV when squeezed and by +25 meV when stretched, so its dE/d ln V is 1.29 eV and its dE/dP is −38.3 meV per GPa.", "Spin–orbit coupling may invert the bands, and these values, which leave it out, could then be far off."]}, "run_times": {"this_property": ["r²SCAN+rVV10 relaxation in a fixed cell, 5 runs (7 atoms, 147 k-points): from 4 s (1 step) to 9 s (4 steps) on 16 vCPUs, summing to 33 s.", "r²SCAN+rVV10 single point with band energies, 3 runs (7 atoms, 100 k-points, bands at 22 k-points): 11 to 14 s each on 4 vCPUs, summing to 38 s.", "Together these used 11 vCPU-minutes."]}}